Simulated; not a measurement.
{"formula": "La4Co3C5", "space_group": "C2/m", "property": "relaxed structure and formation energy", "method": {"name": "r²SCAN", "program": "dft", "known_error": "On magnetic metals in our tests, it missed measured formation enthalpies by 0.08 eV per atom and volumes by 2% on average. Its competing phases and elements may have used any of our builds. Put on one zero, their energies agreed within 0.13 meV per atom in nine of ten, but about one magnetic run in fifty ended in another state."}, "notes": ["A learned potential took the relaxation's first steps, and DFT finished it. No distortion of lower symmetry was looked for, except any that an order of spins or orbitals brings, so the crystal may be unstable against one.", "The hull is built from a list of measured and predicted phases of these elements, in the same method. Most of those were relaxed by a learned potential and then loosely by DFT, which in a few left the potential's cell as it was.", "In our tests the cohesive energies of 22 transition metals missed by 0.4 eV per atom on average, and a compound carries its elements' errors in proportion.", "The states at the Fermi level are averaged over about 0.1 eV.", "A label such as La1 counts that element's sites, in the structure's order.", "Our list of phases has no other structure of this formula, so none was compared.", "r²SCAN puts the magnetic metals Cr, Fe and Co too low in energy beside many of their compounds, so one that has been made can seem unstable, most of all where that element is among its competing phases. In our tests, the formation energies of CoSb, Co₂P, Zr₂Co, HfCo₂, FeGe, FeSi and Cr₃Si lay about 0.1 to 0.2 eV per atom above measured ones, but those of Pt's alloys with Cr or Fe (CrPt₃, FePt, FePt₃ and Fe₃Pt) lay about as far below.", "r²SCAN can give a metal moments that are too large, or that the real one lacks, and can choose the wrong order."], "structure": {"cell": {"a": 11.659, "b": 3.885, "c": 9.689, "beta": 111.74}, "sites": [["La", "4i", 0.1028, 0, 0.3945], ["La", "4i", 0.2545, 0, 0.8381], ["Co", "2a", 0, 0, 0], ["Co", "4i", 0.4584, 0, 0.1641], ["C", "2b", 0, 0.5, 0], ["C", "4i", 0.3186, 0, 0.3809], ["C", "4i", 0.3988, 0, 0.3109]], "relaxed_in": "r²SCAN", "before_relaxation": {"source": "a calculated one from the Alexandria database", "space_group": "C2/m", "cell": {"a": 11.75, "b": 3.875, "c": 9.618, "beta": 112.67}, "sites": [["La", "4i", 0.1005, 0, 0.3924], ["La", "4i", 0.2585, 0, 0.8395], ["Co", "2a", 0, 0, 0], ["Co", "4i", 0.4567, 0, 0.1655], ["C", "2b", 0, 0.5, 0], ["C", "4i", 0.3156, 0, 0.3818], ["C", "4i", 0.3968, 0, 0.3139]]}}, "values": {"formation_energy_eV_per_atom": -0.225, "energy_above_hull_meV_per_atom": 45, "cohesive_energy_eV_per_atom": 5.89, "band_gap_eV": 0.0, "states_at_fermi_level_per_eV_per_atom": 0.49, "unenhanced_sommerfeld_coefficient_mJ_per_K2_per_mol_of_atoms": 1.15, "density_g_per_cm3": 6.46, "volume_Å3_per_atom": 16.99, "magnetic_order": "antiferromagnetic", "kind_of_order_is_decided_in_this_method": true, "net_moment_μB_per_formula_unit": 0.0, "dimensions_of_bonding": 3, "is_polar": false, "nearest_neighbours_Å": {"C–C": 1.34, "Co–C": 1.8, "La–C": 2.57}, "neighbours": {"La1": "5 C (1 at 2.57, 2 at 2.81 and 2 at 2.94 Å), 2 Co at 2.97 Å and 9 La at 3.68 to 4.00 Å [2 more C at 3.46 Å]", "La2": "5 C (2 at 2.67, 1 at 2.71 and 2 at 2.77 Å), 6 Co at 3.15 to 3.35 Å and 8 La at 3.72 to 4.00 Å [1 more Co at 3.84 Å]", "Co1": "2 C at 1.94 Å (180° apart), 4 Co at 2.67 Å and 4 La at 3.33 Å", "Co2": "2 C at 1.80 and 1.83 Å (173° apart), 2 Co at 2.67 Å and 6 La at 2.97 to 3.35 Å", "C1": "4 Co (2 at 1.83 and 2 at 1.94 Å) and 2 La at 2.71 Å", "C2": "1 C at 1.34 Å and 5 La (1 at 2.57, 2 at 2.77 and 2 at 2.81 Å)", "C3": "1 C at 1.34 Å, 1 Co at 1.80 Å (C–C–Co 161°) and 4 La (2 at 2.67 and 2 at 2.94 Å)"}, "lowest_mixture_of_other_formulas": [{"formula": "LaCoC2", "space_group": "Cc", "share_of_atoms": 0.5, "formation_energy_eV_per_atom": -0.307, "structure_is_from": "the Materials Project"}, {"formula": "La3CoC4", "space_group": "C2/m", "share_of_atoms": 0.333, "formation_energy_eV_per_atom": -0.314, "structure_is_from": "OQMD"}, {"formula": "LaCo", "space_group": "P6_3/mmc", "share_of_atoms": 0.167, "formation_energy_eV_per_atom": -0.07, "structure_is_from": "our own calculations"}], "energy_above_that_mixture_meV_per_atom": 45}, "notes_on_the_results": {"notes": ["Through its 5 C, La1 shares edges with 6 La, and corners with 6 La (La–C–La 91 to 179°). Through its 5 C, La2 shares edges with 4 La, and corners with 7 La (La–C–La 91 to 180°). That count leaves out Co.", "The formation energy is relative to double hcp La, ferromagnetic fcc Co (lower in r²SCAN than its usual form) and graphite."]}, "run_times": {"relaxation_and_ground_state": ["The learned potential PET-OMat, first guess at the structure, which DFT may not use (12 atoms): 12 s on 4 vCPUs (AMD EPYC).", "r²SCAN single point, 3 runs (12 atoms): from 20 s (240 k-points, light settings) to 29 s (48 k-points, spin-polarised) on 4 vCPUs (AMD EPYC), summing to 71 s.", "r²SCAN single point, 11 runs (spin-polarised): from 18 s (12 atoms, 240 k-points, light settings) to 89 s (24 atoms, 240 k-points) on 16 vCPUs (AMD EPYC), summing to 6.9 min.", "r²SCAN relaxation, 3 runs (spin-polarised): from 39 s (12 atoms, 200 k-points, 7 steps) to 48 s (24 atoms, 120 k-points, 6 steps) on 16 vCPUs (AMD EPYC), summing to 2.2 min.", "r²SCAN single point with band energies (24 atoms, 240 k-points, bands at 168 k-points, spin-polarised): 1.8 min on 16 vCPUs (AMD EPYC).", "Together these used 3.0 vCPU-hours."]}}